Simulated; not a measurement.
{"formula": "In3GaP4", "space_group": "P-43m", "property": "Raman spectrum", "method": {"name": "harmonic modes at Γ, from force constants, Born charges and Raman tensors by perturbation theory in r²SCAN, with Placzek's formula for a powder's areas at 532 nm and 300 K, off resonance", "program": "The DFT code, with our own scripts for the modes, their symmetries and their areas", "known_error": "In our tests on 40 insulators, half of 110 measured Raman lines were met within 1.4%, and nine in ten within 7%; the line of largest area was the one that is measured strongest in 8 of 10 crystals (whose spectra we took from memory), and no efficiency was set against a measured one."}, "notes": ["Strongest means of largest area. Widths aren't calculated, and a narrow line may stand taller.", "Only a few kinds of bond are examined in naming a mode's motion, so it may also stretch others.", "The remaining notes are on the crystal's structure and ground state.", "The gap in r²SCAN is typically 20 to 30% too narrow, by our tests."], "caution": "Some of these results are doubtful; see the notes after them.", "values": {"lines_allowed_by_symmetry": 6, "strongest_line_cm-1": 308, "strongest_line_percent_of_area": 50, "strongest_line_efficiency_1e-9_per_cm_per_sr": 980, "total_efficiency_1e-9_per_cm_per_sr": 2000, "lines": [{"frequency_cm-1": 83, "symmetry": "T2", "area_percent_of_strongest": 56, "kinetic_energy_and_motion": "In 54%, Ga 32%"}, {"frequency_cm-1": 197, "symmetry": "T2", "area_percent_of_strongest": "<1", "kinetic_energy_and_motion": "In 63%, Ga 36%"}, {"frequency_cm-1": 308, "symmetry": "T2", "area_percent_of_strongest": 100, "kinetic_energy_and_motion": "P 79%, In 17%; stretches In–P"}, {"frequency_cm-1": 322, "symmetry": "T2", "area_percent_of_strongest": 7, "kinetic_energy_and_motion": "P 82%; stretches Ga–P"}, {"frequency_cm-1": 329, "symmetry": "A1", "area_percent_of_strongest": 36, "kinetic_energy_and_motion": "P 100%; stretches Ga–P"}, {"frequency_cm-1": 335, "symmetry": "E", "area_percent_of_strongest": "<1", "kinetic_energy_and_motion": "P 100%; stretches In–P"}], "optical_modes_by_where_symmetry_allows_them": {"Raman": "A1 + E", "Raman and infrared": "4T2", "neither Raman nor infrared": "2T1"}, "mean_electronic_permittivity": 9.72}, "structure": {"cell": {"a": 5.792}, "sites": [["In", "3c", 0, 0.5, 0.5], ["Ga", "1a", 0, 0, 0], ["P", "4e", 0.2388, 0.2388, 0.2388]], "relaxed_in": "r²SCAN", "starting_structure": "a calculated one from the Alexandria database"}, "ground_state": {"method": "r²SCAN", "program": "dft", "energy_above_hull_meV_per_atom": 19, "magnetic_order": "none"}, "notes_on_the_results": {"notes": ["With a least direct gap of only 1.22 eV in r²SCAN, the Raman strengths are rough, and in our test a gap of 1.2 eV gave ZnO the wrong strongest line. They grow fast as a gap narrows, so any error in the gap shows in them, and a laser of 2.33 eV that is near the real gap, or above it, gives other strengths, by resonance.", "Polar modes are given at their transverse frequencies, with only the Raman area that is scattered within about 15 cm⁻¹ of those. Their longitudinal and oblique waves scatter at other frequencies, up to 352 cm⁻¹, and are left out of the lines, the total and the shares.", "A separate calculation of its harmonic spectrum, by frozen waves, found no imaginary mode at its own wavevectors."]}, "run_times": {"this_property": ["r²SCAN DFPT Γ-point phonons, permittivity and Born charges with their ground state (8 atoms, 108 k-points, 500-point k-mesh for the density and further k-points of its own for the field's response): 28 s on 16 vCPUs (AMD EPYC).", "r²SCAN DFPT Raman tensors and χ⁽²⁾ with their ground state (8 atoms, 4×4×4 k-mesh, 9×9×9 k-mesh for the density and further k-points of its own for the field's response): 2.5 min on 16 vCPUs (AMD EPYC).", "Together these used 47 vCPU-minutes."]}}